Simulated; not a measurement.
{"formula": "CaEu(CN2)Br2", "space_group": "Cm", "property": "orbital make-up of the electronic states", "method": {"name": "r²SCAN, with Löwdin's projections of the states", "program": "our DFT code", "known_error": "In our tests on 61 crystals, our DFT code and VASP agreed within 0.05 eV on a centre and 1 point on a share nine times in ten, but another choice of orbitals often changes a share by 10 to 60% of itself, and typically moves a centre by 0.1 eV, or by 0.3 for an early metal's d and 0.7 for a metal's p."}, "notes": ["Our DFT code projects the states on free atoms' orbitals, made orthogonal by Löwdin's method, and our own script averages over energy, so counts and shares are approximate.", "A shell's centre is the mean energy of the middle 80% of its filled states, over all its element's atoms, and its marks are the means around their 10% and 90% points. Its count includes its share of the bonds, so a formally empty shell has one too.", "What a shell has below the lowest energy that is counted, as in the 2s bands of N, O and F, is left out, so its count can be short.", "Energies are from the valence-band top, and states are counted down to −12 eV. A shell may have gaps between its marks, so its centre is a mean and needn't be a level. Weight in a distant band can pull a mark far out, and the centre too.", "The shares of the highest filled and the lowest empty state are means over any states that are degenerate with them. Those within 0.3 eV can differ, since a flatter band nearby can outweigh that state.", "The rest of the states lies in shells that aren't named, such as most elements' outer s, or in no orbital, as between the atoms. Most metals' empty p shells aren't projected on, so their neighbours' counts and shares take in part of that weight.", "The empty d shell of Ca is projected on for the shares, and not for the counts.", "The d shells of Ca and Eu are wide enough to take in part of the neighbours' states, so their weight in the filled states can be too high.", "These states are calculated without spin–orbit coupling, which would split Br 4p and Eu 4f.", "The remaining notes are on the crystal's structure and ground state.", "r²SCAN can make the volume of a compound of divalent Eu 5% too small.", "r²SCAN puts europium's filled 4f states too high, so the real gap may be much wider than r²SCAN's.", "r²SCAN can choose the wrong magnetic order, or give one to a crystal that really has none."], "caution": "The crystal's structure or ground state is in some doubt; see the notes after the results.", "values": {"filled_shells": {"Eu 5d": {"electrons_per_atom": 0.9, "centre_eV": -5.76, "lower_mark_eV": -8.2, "upper_mark_eV": -3.7}, "Eu 4f": {"electrons_per_atom": 7.0, "centre_eV": -0.11, "lower_mark_eV": -0.2, "upper_mark_eV": -0.1}, "C 2p": {"electrons_per_atom": 1.9, "centre_eV": -7.66, "lower_mark_eV": -7.9, "upper_mark_eV": -6.9}, "N 2p": {"electrons_per_atom": 4.0, "centre_eV": -5.89, "lower_mark_eV": -8.4, "upper_mark_eV": -3.6}, "Br 4p": {"electrons_per_atom": 5.5, "centre_eV": -5.05, "lower_mark_eV": -5.9, "upper_mark_eV": -4.3}}, "shares_within_0.3_eV_of_the_valence_band_top_percent": {"Eu 4f": 99}, "shares_within_0.3_eV_of_the_conduction_band_bottom_percent": {"Eu 5d": 56, "Ca 3d": 20, "C 2p": 9, "N 2p": 4, "Br 4p": 2, "Eu 4f": 1, "the rest": 9}, "shares_of_the_highest_filled_state_percent": {"Eu 4f": 96, "Br 4p": 2, "N 2p": 1}, "shares_of_the_lowest_empty_state_percent": {"Eu 5d": 55, "Ca 3d": 24, "N 2p": 2, "Br 4p": 2, "C 2p": 1, "the rest": 14}, "other_spins_edge_below_the_valence_band_top_eV": 3.29, "other_spins_edge_above_the_conduction_band_bottom_eV": 0.27, "top_and_bottom_have_opposite_spins": false}, "structure": {"cell": {"a": 9.731, "b": 4.164, "c": 7.41, "beta": 97.51}, "sites": [["Ca", "2a", 0, 0, 0], ["Eu", "2a", 0.3673, 0, 0.5746], ["C", "2a", 0.686, 0, 0.7989], ["N", "2a", 0.5696, 0, 0.8469], ["N", "2a", 0.8025, 0, 0.7514], ["Br", "2a", 0.0585, 0, 0.434], ["Br", "2a", 0.3134, 0, 0.1347]], "relaxed_in": "r²SCAN", "starting_structure": "a calculated one from the Open Quantum Materials Database"}, "ground_state": {"method": "r²SCAN", "program": "our DFT code", "energy_above_hull_meV_per_atom": 14, "magnetic_order": "ferromagnetic", "kind_of_order_is_decided_in_this_method": false}, "notes_on_the_results": {"notes": ["The remaining notes are on the crystal's structure and ground state.", "The magnetic order is undecided, since the lowest states are too close to rank with confidence.", "The gap depends on the order: in r²SCAN and on the same k-points, another state, with opposed spins and no net moment, has a gap that is 0.08 eV wider."]}, "run_times": {"this_property": ["Our DFT code, r²SCAN single point with density of states, 2 runs (7 atoms, 196 k-points, 1,800-point k-mesh for the density of states, spin-polarised): 1.7 min each on 16 vCPUs (Intel Xeon).", "Of these, the runs added for the analysis of the shells (methods run: r²SCAN) used 28 vCPU-minutes.", "Of these, the runs added for the analysis of the band edges (methods run: r²SCAN) used 27 vCPU-minutes.", "A calculation may also rest on runs that weren't added for it."]}}